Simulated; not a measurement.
{"material": "amorphous B₆₃H₁₈N₁₂C₇ at 1.759 g/cm³", "nominal_atomic_percent": {"B": 63.0, "C": 7.0, "H": 18.0, "N": 12.0}, "how_its_cells_were_made": "Learned potentials (NEPs) cooled 6 melts of about 115 atoms (starting temperature 2700 to 3200 K) at 5.9 to 23 K/ps, at the stated density. Of several coolings of each, the amorphous one of lowest energy was annealed by the learned potential PET-MAD. The amorphous ones were 5 from NEP89. VASP, in r²SCAN+rVV10 without spin, then relaxed each glass's atoms at 0 K. Springs hindered gas molecules from forming while it was hot. The density is an input. So fast a quench leaves far more dangling bonds than a real film has, and the composition may really crystallise or unmix.", "remarks": ["Some of these results are doubtful; see the notes after them."], "cell": "Number 1 of 4. One cell's values scatter about the glass's.", "atoms_in_the_cell": {"B": 73, "C": 8, "H": 21, "N": 14}, "structure": {"method": "A learned potential's quench, last relaxed in r²SCAN+rVV10 by our DFT code.", "cubic_cell_side_angstrom": 10.134, "positions_angstrom": {"B": [[6.66, 6.88, 4.41], [1.33, 2.62, 5.08], [0.24, 7.26, 9.28], [9.7, 3.46, 2.34], [0.24, 1.13, 4.93], [7.05, 6.27, 8.34], [9.05, 7.91, 0.06], [3.1, 2.5, 4.97], [3.39, 2.91, 2.0], [3.35, 1.78, 3.39], [2.61, 1.09, 6.17], [6.96, 0.47, 7.76], [9.43, 9.49, 7.92], [3.9, 3.82, 5.94], [6.99, 7.92, 6.67], [2.88, 0.16, 2.71], [1.43, 1.35, 0.39], [6.18, 2.72, 8.72], [1.84, 3.7, 8.33], [9.02, 0.56, 1.9], [1.0, 3.62, 6.63], [3.49, 1.34, 7.9], [2.12, 1.64, 2.02], [1.0, 9.76, 8.33], [6.9, 5.66, 2.28], [8.52, 9.32, 9.43], [7.26, 4.52, 0.1], [4.89, 2.23, 2.64], [8.63, 1.25, 7.64], [5.8, 0.06, 5.62], [3.04, 2.03, 0.49], [7.28, 8.17, 2.41], [6.79, 9.42, 3.87], [5.71, 4.55, 4.25], [1.11, 9.8, 0.02], [8.94, 2.33, 1.23], [7.26, 2.48, 3.56], [1.59, 8.38, 9.2], [8.56, 2.6, 9.77], [0.57, 8.21, 0.64], [5.53, 0.87, 1.61], [9.73, 0.79, 3.48], [4.35, 0.76, 0.19], [2.65, 4.46, 6.98], [2.7, 0.3, 0.95], [1.77, 0.96, 7.75], [2.24, 4.1, 5.28], [0.07, 2.53, 3.76], [0.49, 8.2, 7.77], [0.71, 2.37, 8.17], [7.94, 3.38, 2.21], [4.57, 0.42, 3.15], [8.94, 7.93, 8.41], [9.2, 1.27, 6.06], [3.88, 3.22, 7.66], [4.19, 9.69, 1.57], [7.48, 1.56, 2.0], [4.89, 2.21, 4.58], [5.68, 5.77, 6.36], [9.51, 9.53, 0.69], [0.27, 1.83, 2.09], [7.9, 0.7, 3.47], [8.69, 3.51, 3.82], [8.29, 10.11, 6.73], [5.07, 4.97, 8.71], [7.18, 9.97, 2.1], [9.81, 0.39, 9.3], [0.8, 1.73, 6.48], [4.09, 2.05, 6.38], [8.68, 1.89, 4.56], [4.72, 2.34, 0.94], [7.85, 6.86, 0.44], [2.2, 2.17, 9.04]], "C": [[5.48, 1.55, 5.79], [4.63, 0.83, 8.78], [9.44, 1.87, 8.78], [4.34, 8.13, 1.42], [1.21, 4.88, 9.04], [5.27, 9.64, 4.26], [1.99, 5.35, 4.34], [6.82, 9.48, 6.58]], "H": [[4.77, 7.66, 2.3], [2.74, 5.64, 7.14], [2.25, 9.48, 3.3], [4.51, 5.44, 9.67], [8.61, 4.49, 4.49], [0.86, 7.68, 6.76], [3.22, 4.07, 2.12], [2.68, 0.05, 5.61], [2.84, 6.04, 4.36], [3.35, 7.68, 1.29], [5.34, 3.21, 0.49], [4.94, 7.84, 0.55], [6.29, 2.19, 6.16], [7.37, 9.64, 9.43], [0.03, 4.3, 6.55], [1.8, 5.08, 3.3], [4.83, 8.64, 4.3], [2.71, 7.99, 9.17], [0.12, 4.42, 1.92], [1.07, 7.68, 1.58], [1.11, 5.9, 4.69]], "N": [[7.41, 5.81, 9.66], [5.08, 4.7, 5.53], [5.75, 3.05, 3.69], [6.0, 1.25, 8.48], [7.22, 4.46, 1.54], [5.81, 5.77, 7.79], [7.18, 6.94, 1.68], [0.63, 5.84, 9.3], [7.29, 8.05, 3.82], [5.04, 3.56, 8.44], [7.8, 7.29, 7.69], [7.34, 3.28, 9.41], [6.31, 6.93, 5.78], [6.4, 5.65, 3.64]]}}, "density": {"method": "It's an input.", "g_per_cm3": 1.76}, "pressure": {"method": "The static pressure at that density, in r²SCAN+rVV10 by our DFT code.", "known_error": "It was within 1.5 GPa of VASP's in 19 films. It depends on the quench, and isn't a prediction of a deposited film's stress.", "gpa": -0.4}, "thermal_conductivity": {"method": "Calculated by the harmonic theory of Allen and Feldman, in r²SCAN+rVV10 without spin, by our plane-wave PAW DFT code. That relaxed the cell's atoms again at its volume, to 0.003 eV/Å, and found its force constants by perturbation theory, at 500 eV and the k-point (¼, ¼, ¼). They were interpolated to 4×4×4 wavevectors. The long-ranged forces of the Born charges are left out in this cell, and the levels there are smeared by 0.05 eV. A mode's diffusivity sums its couplings to the others by the heat flux, and we gave that sum's delta function a Gaussian's standard deviation of 2.1 meV, which is four spacings of the lower half of the modes. The modes have Bose–Einstein statistics, and the structure is frozen at every temperature. Anharmonicity, the long free paths of sound waves, any electrons' heat and a film's interfaces are left out.", "known_error": "It failed its check, and can read far too low. For 17 films of silicon nitride, silicon and carbon at room temperature, it gave a median 0.7 of the measured value, and 0.4 to 1.0 for eight in ten. It told them apart no better than one constant does. Hydrogenated silicon came out at a third of the measured value, and a bulk diamond-like carbon at under a tenth. Three carbon films read 0.8 to 1.5 at room temperature, and 0.4 to 0.9 at 100 K.", "cautions": ["Some of these results are doubtful; see the notes after them."], "at_300_k_w_per_m_k": 0.961, "along_x_y_and_z_at_300_k_w_per_m_k": [0.843, 0.928, 1.11], "by_temperature_w_per_m_k": {"100 K": 0.311, "150 K": 0.508, "200 K": 0.687, "250 K": 0.838, "300 K": 0.961, "400 K": 1.14, "500 K": 1.25, "600 K": 1.32}, "notes_on_the_results": {"cautions": ["In this cell, halving or doubling the Gaussian changes the value at 100 K by 19%.", "Its response to a field was very uneven, or off by over 10% by the program's estimate, so it was run again without the field."]}}, "notes_on_the_results": {"remarks": ["1 of the 6 melts ended with crystallites or stacked layers, and is left out.", "One melt gave no relaxation. The relaxation stalled.", "The cells together hold free molecules, which a real film might lose: 1 CH4."]}, "run_times": ["r²SCAN+rVV10 relaxation, perturbation theory with a field and Allen–Feldman sums in our DFT code (116 atoms): 637 s on 16 vCPUs (AMD EPYC).", "r²SCAN+rVV10 relaxation, perturbation theory and Allen–Feldman sums in our DFT code (116 atoms): 491 s on 16 vCPUs (AMD EPYC)."]}